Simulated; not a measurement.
{"formula": "Ca7Sb3O2", "space_group": "I4/mmm", "property": "Mössbauer parameters", "of": {"nucleus": "121Sb"}, "method": {"name": "r²SCAN", "program": "dft", "known_error": "In our tests its isomer shifts missed 16 measured ones by 0.5 mm/s on average, and its quadrupole couplings missed 83 measured ones of various elements, three of them Sb's, by 10% in the median."}, "notes": ["The parameters are for atoms at rest. Velocities are for the γ ray of 37.13 keV. The coupling is eQVzz, for the ground level's tabulated quadrupole moment Q of −543 mb (Stone, IAEA, INDC(NDS)-0833, 2021). A site's number counts its element's sites in the structure's order.", "The isomer shift is against InSb, from the density at the nucleus by a straight line that is fitted to the measured shifts of 16 sites. In our tests that line put InSb itself at +0.47 mm/s, and not at zero. How well it ranks similar crystals hasn't been tested.", "Spin–orbit coupling is left out, which can move the gradients at and beside Sb. In our tests it moved some heavy elements' by next to nothing, and Bi's in Bi₂Se₃ by over half."], "caution": "Some of these results are doubtful; see the notes after them.", "structure": {"cell": {"a": 4.708, "c": 26.18}, "sites": [["Ca", "2a", 0, 0, 0], ["Ca", "4e", 0, 0, 0.1993], ["Ca", "8g", 0, 0.5, 0.0939], ["Sb", "2b", 0, 0, 0.5], ["Sb", "4e", 0, 0, 0.3205], ["O", "4e", 0, 0, 0.0898]], "relaxed_in": "r²SCAN", "starting_structure": "a calculated one from the Alexandria database"}, "values": {"sites": {"Sb1": {"isomer_shift_mm_per_s": 2.01, "quadrupole_coupling_mm_per_s": -0.7, "Vzz_1e21_V_per_m2": 1.6, "asymmetry": 0, "Vzz_axis": "along c"}, "Sb2": {"isomer_shift_mm_per_s": 1.8, "quadrupole_coupling_mm_per_s": 1.05, "Vzz_1e21_V_per_m2": -2.39, "asymmetry": 0, "Vzz_axis": "along c (towards a neighbouring Ca)"}}, "mean_isomer_shift_mm_per_s": 1.87}, "ground_state": {"method": "r²SCAN", "program": "dft", "energy_above_hull_meV_per_atom": 54, "magnetic_order": "none"}, "notes_on_the_results": {"notes": ["At Sb1, a coarser mesh of k-points changes the quadrupole coupling by 0.04 mm/s.", "By Löwdin's projections, Sb1's valence shell holds 1.52 s and 4.16 p electrons, of which the p orbital along the axis of Vzz holds 1.38 electrons, and the two across it 1.39 each on average; Sb2's valence shell holds 1.55 s and 4.27 p electrons, of which the p orbital along the axis of Vzz holds 1.43 electrons, and the two across it 1.42 each on average. These counts move charge from anions to cations, so they compare only between sites with like neighbours, and to about 0.03 electron. In our tests an imbalance of under 0.2 electron followed the gradient poorly. In a few test crystals an s electron was worth about −19 mm/s of shift, and a p electron +1."]}, "run_times": {"this_property": ["r²SCAN single point with electric field gradients (12 atoms, 675 k-points): 8 s on 16 vCPUs (AMD EPYC).", "r²SCAN single point with electric field gradients (12 atoms, 324 k-points): 20 s on 4 vCPUs (AMD EPYC).", "r²SCAN single point (12 atoms, 324 k-points): 26 s on 4 vCPUs (AMD EPYC).", "Together these used 5.2 vCPU-minutes."]}}